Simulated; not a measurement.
{"fragment": "Mo((CH3)3CN)", "formula": "MoC4H9N", "face": "tetragonal MoSi₂(112)", "about": "Part of a network of reactions for the thermal atomic layer deposition of MoSi2 on itself. The slab was cut from the crystal at rev-vdW-DF2's lattice (a = 3.215, c = 7.867 Å), and is 8.3 Å thick, with its lowest 57% of atoms held and Si outermost. In rev-vdW-DF2 it had the lowest surface energy of 19 endings of 9 low-index faces that aren't polar, each in its smallest cell, at chemical potentials midway between those of the film's equilibria with its two neighbouring solids. In rev-vdW-DF2's tests of this slab with Cl, CO and an adatom, a finer k-mesh than the energies' moved an energy of adsorption by up to 0.02 eV (1.8%), a wider cell (where the site was the same) by 0.03 eV (2.3%), and more held layers by 0.09 eV (7.4%), where the percentages are of those energies' mean size. Its outer atoms shift off their symmetric places, in patterns that lie within 0.02 eV a cell of one another. The film is taken to be this form of the crystal, though it may grow in another, or be amorphous.", "method": "Plane-wave PAW DFT. rev-vdW-DF2 made the structures and vibrations, from starts that learned potentials proposed, and r²SCAN+rVV10, optB88-vdW and RPBE are single points on those structures. optB88-vdW is close kin to rev-vdW-DF2, so their agreement shows little, and RPBE has no dispersion, so it binds large fragments too weakly. A star marks what is adsorbed. Each fragment is alone in its cell on a clean face, where a film that grows is crowded and rough. Energies are electronic, with no zero-point energy unless they say so. The slab is Mo24Si60, with its lowest 48 atoms held, in a cell of 1.24 nm² by 27.5 Å, with a dipole correction. Its k-mesh is 2×2 shifted for structures and 3×3 for energies, which are extrapolated from a Gaussian smearing of 0.2 eV. Each energy had a search for lower electronic states. rev-vdW-DF2's also tested for a magnet, and the other methods have spin only where it found one. Free molecules and solids were relaxed in rev-vdW-DF2 too, in cells and meshes of their own, and each method has one cutoff for them and the slab. Atoms count as bonded within 1.22 times the sum of their covalent radii plus 0.1 Å, and hollows of different stacking aren't told apart. Wavenumbers are with the slab held still, so by the reduced mass the stretch of a bond to one of its atoms is too low, by up to about half where that atom is much the lighter.", "search": "The learned potential PET-MAD relaxed 112 starts, which were made by docking it at random sites. It then tried 96 changes to the lowest. Another learned potential relaxed 144 more starts. DFT relaxed 5 of the proposed structures.", "known_errors": ["Against 9 binding energies of H, O and small molecules on Ru, Rh and Ir, derived from measurements, the mean absolute error was 0.33 eV (29% of the mean size) in rev-vdW-DF2, 0.49 (43%) in r²SCAN+rVV10, 0.33 (29%) in optB88-vdW and 0.29 (25%) in RPBE. In rev-vdW-DF2, all of them were too strong. RPBE's error is mostly that of NH₃ and two alkanes, which it binds too weakly or not at all. In rev-vdW-DF2, 7 differences between them of over 0.2 eV (0.61 on average) were 25% off, and 100% had the right sign. So rev-vdW-DF2 missed our pass mark (0.2 eV and 25%, with differences under 50% off and 85% right in sign). Trends between faces are barely tested. No measured case had a halogen, a precursor or a large ligand, or was on Mo or a compound.", "In all 26 whole reactions that were checked against tabulated enthalpies (of metal halides, carbonyls and RuO₄), all four methods put the way from the gaseous precursor to the film too far uphill, by a mean 1.6 to 1.9 eV a molecule (47% to 57% of the mean size). Their spread doesn't show this error, and how it's shared among the steps is unknown.", "A random 75 early fragments were searched again, about three times as hard and from another seed. In rev-vdW-DF2 that found a state over 0.1 eV lower (3% of a mean formation energy) in 6 of them, by at most 0.8 eV. The larger ones among them had had about 50 to 65 starts on PET-MAD, where later ones have 112."], "formation_energy_eV": {"reaction": "Mo(solid) + 4 CH4(g) + NH3(g) → Mo((CH3)3CN)* + 5 H2(g)", "rev-vdW-DF2": 2.14, "r²SCAN+rVV10": 2.38, "optB88-vdW": 2.04, "RPBE": 3.44, "range": "1.40 eV, 56% of their mean size (0.34 eV without RPBE)", "signs": "agree"}, "in_rev-vdW-DF2": {"bonded": "Mo to 2 Mo and 5 Si; N to 1 Si", "bonds_to_the_slab_Å": {"Mo1–Si(s)": [2.51, 2.51, 2.52, 2.53, 2.54], "Mo1–Mo(s)": [3.15, 3.29], "N15–Si(s)": [1.76]}, "own_bonds_Å": {"C2–C6": 1.54, "C6–C7": 1.53, "C6–C11": 1.54, "Mo1–N15": 1.99, "C6–N15": 1.47}, "bader_charge_e": -0.64, "bader_charges_e": {"Mo1": 0.47, "C2": 0.03, "C6": 0.38, "C7": 0.01, "C11": 0.02, "N15": -1.49}, "work_function_eV": {"clean": 4.58, "with_it": 4.07}, "d_band_centre_of_the_bonded_atoms_when_clean_eV": -0.28, "largest_move_of_a_slab_atom_Å": 0.24, "poses_and_their_eV_above_it_on_the_structures_mesh": [["Mo to 2 Mo and 5 Si; N to 1 Si", 0.0], ["Mo to 2 Mo and 5 Si; N to 1 Mo and 1 Si", 0.44]], "structure_Å": "Mo1 0.00 0.00 0.74; C2 0.56 -2.93 3.78; H3 -0.52 -2.73 3.87; H4 0.69 -3.86 3.20; H5 0.98 -3.07 4.78; C6 1.25 -1.76 3.06; C7 1.05 -0.45 3.83; H8 1.54 0.39 3.31; H9 -0.03 -0.23 3.94; H10 1.48 -0.50 4.84; C11 2.75 -2.05 2.91; H12 3.22 -2.20 3.89; H13 3.26 -1.22 2.40; H14 2.91 -2.96 2.31; N15 0.62 -1.60 1.75; Si(s) -0.01 0.11 -1.76; Mo(s) -0.80 2.56 -1.16; Mo(s) 2.41 -0.68 -1.17; Si(s) 1.54 1.68 -0.32; Si(s) -1.59 -1.53 -0.51; Si(s) -2.27 0.85 0.08; Si(s) 0.83 -2.31 0.16"}, "run_times": ["a search for a fragment's poses with the learned potential PET-MAD (99 atoms): 856 s on 16 vCPUs (AMD EPYC).", "relaxations with a learned potential, and not DFT (99 atoms): 23 s on one shared H100.", "rev-vdW-DF2 relaxation of a slab, 6 runs (84 to 99 atoms): 23 to 374 s each on 16 vCPUs (AMD EPYC).", "rev-vdW-DF2 single point on a slab, with a search for lower electronic states, 3 runs (84 to 99 atoms): 18 to 640 s each on 16 vCPUs (AMD EPYC, Intel Xeon).", "r²SCAN+rVV10 single point on a slab, with a search for lower electronic states, 2 runs (84 to 99 atoms): 123 to 194 s each on 16 vCPUs (AMD EPYC, Intel Xeon).", "optB88-vdW single point on a slab, with a search for lower electronic states, 2 runs (84 to 99 atoms): 34 to 420 s each on 16 vCPUs (AMD EPYC, Intel Xeon).", "RPBE single point on a slab, with a search for lower electronic states, 2 runs (84 to 99 atoms): 23 to 35 s each on 16 vCPUs (AMD EPYC).", "rev-vdW-DF2 force constants of an adsorbate by finite differences in the DFT code, 3 runs (99 atoms): 408 to 650 s each on 16 vCPUs (AMD EPYC, Intel Xeon)."]}